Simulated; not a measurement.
{"formula": "Ti3Rh5", "space_group": "Pbam", "property": "surface energy and work function", "of": {"face": "(2 0 1)", "termination": "TiRh, with Rh at 0.16 Å beneath it as cut"}, "method": {"name": "r²SCAN on a slab", "program": "dft", "known_error": "In our r²SCAN tests, work functions were 0.2 eV too low on average and up to 0.7 (37 faces of 16 crystals), and five elements' mean surface energies within 21% of measurement; compounds' are untested."}, "notes": ["The surface stress is rough: in our test on one face of a metal, it went from 0.8 to 1.9 N/m with the mesh and the thickness.", "The cut breaks 27.4 Ti–Rh (2.54 to 2.86 Å), 17.6 Rh–Rh (2.70 to 3.00 Å) and 3.9 Ti–Ti (3.13 Å) bonds per nm², for the two new faces together.", "The slab is bare and stoichiometric. A learned potential (PET-OMat) chose its cut and starting positions, from which r²SCAN relaxed it. A reconstruction may have been missed, and no other thickness was tried."], "caution": "The crystal's structure or ground state is in some doubt; see the notes after the results.", "values": {"surface_energy_J_per_m2": 2.26, "work_function_eV": 4.56, "tensile_surface_stress_averaged_over_directions_N_per_m": 2.8, "outer_atoms_move_out_from_slab_middle_A": {"Ti": -0.11, "Rh": -0.11}}, "structure": {"cell": {"a": 5.372, "b": 10.419, "c": 4.101}, "sites": [["Ti", "2a", 0, 0, 0], ["Ti", "4h", 0.1595, 0.3562, 0.5], ["Rh", "2c", 0, 0.5, 0], ["Rh", "4g", 0.1065, 0.7649, 0], ["Rh", "4h", 0.1862, 0.107, 0.5]], "relaxed_in": "r²SCAN", "starting_structure": "a measured one from the Crystallography Open Database", "slab": {"atoms": 80, "thickness_A": 11.2, "surface_cell": {"a": 9.8, "b": 10.42, "gamma": 90.0}}}, "ground_state": {"method": "r²SCAN", "program": "dft", "energy_above_hull_meV_per_atom": 0, "magnetic_order": "none"}, "notes_on_the_results": {"notes": ["The remaining notes are on the crystal's structure and ground state.", "Learned potentials relaxed some other structures of this formula and put them higher, and DFT didn't calculate them, so one may still be lower."]}, "run_times": {"this_property": ["The learned potential PET-OMat, first guess at the structure, which DFT may not use (16 atoms): 11 s on 4 vCPUs (AMD EPYC).", "The learned potential PET-OMat, screening and relaxations of candidate slabs, 3 runs (at most 112 atoms): from 37 s (1 face) to 3.0 min (14 faces) on 16 vCPUs (AMD EPYC), summing to 4.6 min.", "r²SCAN relaxation in a fixed cell, 4 runs (cell with vacuum): from 29 s (16 atoms, 63 k-points, 5 steps) to 2.3 min (80 atoms, 16 k-points, 5 steps) on 16 vCPUs (AMD EPYC), summing to 5.1 min.", "r²SCAN single point, 8 runs: from 31 s (16 atoms, 154 k-points, cell with vacuum) to 2.5 min (80 atoms, 36 k-points, cell with vacuum) on 16 vCPUs (AMD EPYC), summing to 7.8 min.", "Together these used 4.7 vCPU-hours.", "These runs were for 4 cuts of its faces together."]}}